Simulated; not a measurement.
{"fragment": "cyclo[CH2CH2CH2CH2CH2]", "formula": "C5H10", "face": "TiN(100)", "about": "Part of a network of reactions for the thermal atomic layer deposition of TiN on itself. The slab was cut from the crystal at rev-vdW-DF2's lattice (a = 4.230 Å), and is 6.4 Å thick, with its lowest 50% of atoms held and N and Ti outermost. In rev-vdW-DF2 it had the lowest surface energy of 6 endings with the film's own formula, of 6 low-index faces that aren't polar, each in its smallest cell. In rev-vdW-DF2's tests of this slab with Cl, CO and an adatom, a finer k-mesh than the energies' moved an energy of adsorption by up to 0.03 eV (1.4%), a wider cell (where the site was the same) by 0.010 eV (0.5%), and more held layers by 0.12 eV (6.2%), where the percentages are of those energies' mean size. Its low work function can bring the program's warning of density in the vacuum, but 7.5 Å more vacuum moved the energies of NH₃, NH₂ and Br by under 0.001 eV (0.1% of their binding). Vibrations are taken on a rigid slab, so by the reduced mass the stretch of a bond to one of its N, other than H's, can be a quarter or more too low.", "method": "Plane-wave PAW DFT. rev-vdW-DF2 made the structures and vibrations, from starts that learned potentials proposed, and r²SCAN+rVV10, optB88-vdW and RPBE are single points on those structures. optB88-vdW is close kin to rev-vdW-DF2, so their agreement shows little, and RPBE has no dispersion, so it binds large fragments too weakly. A star marks what is adsorbed. Each fragment is alone in its cell on a clean face, where a film that grows is crowded and rough. Energies are electronic, with no zero-point energy unless they say so. The slab is Ti48N48, with its lowest 48 atoms held, in a cell of 1.07 nm² by 25 Å, with a dipole correction. Its k-mesh is 2×2 shifted for structures and 3×3 for energies, which are extrapolated from a Gaussian smearing of 0.2 eV. Each energy had a search for lower electronic states. rev-vdW-DF2's also tested for a magnet, and the other methods have spin only where it found one. Free molecules and solids were relaxed in rev-vdW-DF2 too, in cells and meshes of their own, and each method has one cutoff for them and the slab. Atoms count as bonded within 1.22 times the sum of their covalent radii plus 0.1 Å, and hollows of different stacking aren't told apart. Wavenumbers are with the slab held still, so by the reduced mass the stretch of a bond to one of its atoms is too low, by up to about half where that atom is much the lighter.", "search": "The learned potential PET-MAD relaxed 112 starts, which were made by docking it at random sites. It then tried 96 changes to the lowest. Another learned potential relaxed 144 more starts. DFT relaxed 5 of the proposed structures.", "known_errors": ["Against 9 binding energies of H, O and small molecules on Ru, Rh and Ir, derived from measurements, the mean absolute error was 0.33 eV (29% of the mean size) in rev-vdW-DF2, 0.49 (43%) in r²SCAN+rVV10, 0.33 (29%) in optB88-vdW and 0.29 (25%) in RPBE. In rev-vdW-DF2, all of them were too strong. RPBE's error is mostly that of NH₃ and two alkanes, which it binds too weakly or not at all. In rev-vdW-DF2, 7 differences between them of over 0.2 eV (0.61 on average) were 25% off, and 100% had the right sign. So rev-vdW-DF2 missed our pass mark (0.2 eV and 25%, with differences under 50% off and 85% right in sign). Trends between faces are barely tested. No measured case had a halogen, a precursor or a large ligand, or was on Mo or a compound.", "A random 75 early fragments were searched again, about three times as hard and from another seed. In rev-vdW-DF2 that found a state over 0.1 eV lower (3% of a mean formation energy) in 6 of them, by at most 0.8 eV. The larger ones among them had had about 50 to 65 starts on PET-MAD, where later ones have 112."], "adsorption_energy_eV": {"reaction": "cyclo[CH2CH2CH2CH2CH2](g) → cyclo[CH2CH2CH2CH2CH2]*", "rev-vdW-DF2": -0.46, "r²SCAN+rVV10": -0.55, "optB88-vdW": -0.58, "RPBE": 0.28, "range": "0.86 eV, 184% of their mean size (0.12 eV without RPBE)", "signs": "differ, but only by RPBE's"}, "formation_energy_eV": {"reaction": "5 CH4(g) → cyclo[CH2CH2CH2CH2CH2]* + 5 H2(g)", "rev-vdW-DF2": 3.0, "r²SCAN+rVV10": 3.38, "optB88-vdW": 2.89, "RPBE": 4.39, "range": "1.50 eV, 44% of their mean size (0.49 eV without RPBE)", "signs": "agree"}, "desorption": {"about": "Whole, by detailed balance with an ideal gas, assuming that every collision sticks with no barrier, on 15 sites a nm². It may react sooner. The adsorbate's atoms vibrate harmonically on a rigid slab, with imaginary modes and those under 50 cm⁻¹ raised to that, which understates the entropy of what is loosely bound.", "°C": [200, 300, 400], "rev-vdW-DF2_zero_point_change_on_adsorbing_eV": -0.01, "free_energy_of_adsorption_at_10_Pa_eV": {"rev-vdW-DF2": [0.7, 0.94, 1.17], "r²SCAN+rVV10": [0.61, 0.84, 1.07], "optB88-vdW": [0.58, 0.81, 1.04]}, "log10_rate_constant_per_s": {"rev-vdW-DF2": [11.5, 12.2, 12.6], "r²SCAN+rVV10": [10.5, 11.4, 12.0], "optB88-vdW": [10.1, 11.1, 11.7], "range": [1.4, 1.1, 0.9]}, "unbound_at_this_structure_or_too_weakly_bound_for_a_rate_in": ["RPBE"]}, "in_rev-vdW-DF2": {"bonded": "no bond to the slab", "bonds_to_the_slab_Å": "none, and the nearest contact is 2.42 Å", "own_bonds_Å": {"C1–C4": 1.53, "C4–C7": 1.53, "C7–C10": 1.54, "C1–C13": 1.54, "C10–C13": 1.55}, "bader_charge_e": -0.05, "bader_charges_e": {"C1": 0.05, "C4": 0.04, "C7": 0.05, "C10": 0.04, "C13": 0.04}, "work_function_eV": {"clean": 3.17, "with_it": 2.87}, "largest_move_of_a_slab_atom_Å": 0.01, "wavenumbers_cm-1": "33 42 52 74 83 93 111 251 526 595 724 778 834 871 887 894 918 949 1015 1029 1136 1145 1161 1186 1221 1242 1252 1271 1292 1299 1400 1407 1420 1429 1446 2871 2876 2917 2927 2933 2961 2979 2984 2990 2996", "structure_Å": "C1 0.00 0.00 3.33; H2 -0.28 -0.15 2.27; H3 -0.91 0.34 3.85; C4 0.57 -1.31 3.87; H5 -0.01 -2.20 3.56; H6 0.59 -1.29 4.97; C7 2.01 -1.32 3.33; H8 1.98 -1.65 2.27; H9 2.68 -2.01 3.85; C10 2.46 0.15 3.41; H11 3.13 0.42 2.57; H12 3.05 0.32 4.33; C13 1.16 1.00 3.42; H14 1.09 1.58 4.36; H15 1.14 1.74 2.60"}, "run_times": ["a search for a fragment's poses with the learned potential PET-MAD (111 atoms): 689 s on 16 vCPUs (AMD EPYC).", "relaxations with a learned potential, and not DFT (111 atoms): 24 s on one shared H100.", "rev-vdW-DF2 relaxation of a slab, 6 runs (96 to 111 atoms): 72 to 472 s each on 16 vCPUs (AMD EPYC, Intel Xeon).", "rev-vdW-DF2 single point on a slab, with a search for lower electronic states, 3 runs (96 to 111 atoms): 53 to 576 s each on 16 vCPUs (AMD EPYC, Intel Xeon).", "r²SCAN+rVV10 single point on a slab, with a search for lower electronic states, 2 runs (96 to 111 atoms): 141 to 156 s each on 16 vCPUs (AMD EPYC).", "optB88-vdW single point on a slab, with a search for lower electronic states, 2 runs (96 to 111 atoms): 53 to 200 s each on 16 vCPUs (AMD EPYC, Intel Xeon).", "RPBE single point on a slab, with a search for lower electronic states, 2 runs (96 to 111 atoms): 125 to 146 s each on 16 vCPUs (Intel Xeon).", "rev-vdW-DF2 force constants of an adsorbate by finite differences in the DFT code, 3 runs (111 atoms): 520 to 1,126 s each on 16 vCPUs (AMD EPYC, Intel Xeon)."]}